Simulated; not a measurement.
{"property": "hyperfine couplings of a paramagnetic defect, as ESR and ENDOR would see them", "host": "rutile SnO₂", "formula": "SnO2", "defect": "Tc on a site of Sn", "symbol": "Tc_Sn", "charge": 0, "spin_S": "3/2", "method": "Every coupling is calculated by DFT, and not measured, in the plane-wave PAW program VASP 6.6.1 (a patched build), with the tensors as in Szász, Hornos, Marsman and Gali (Phys. Rev. B 88, 075202). Each is under its method's name: the screened hybrid HSE06; DD-PBE0, an unscreened hybrid with a share of 1/ε∞ = 0.243 of exact exchange (with ε∞ from r²SCAN in our DFT code); the meta-GGA r²SCAN; or the GGA PBEsol. With less exact exchange a trapped carrier tends to spread further. The cell has 120 sites, on r²SCAN's lattice from our DFT code, with one mean-value k-point, a cutoff of 400 eV and the PAW files O, Sn_d_GW and Tc_sv_GW. The starting structure and the spin came from an earlier search over sites, shapes and spins, in r²SCAN and HSE06 in our DFT code. HSE06 relaxed it at that spin, aiming at forces under 0.05 eV/Å. Each method was then made self-consistent at that one structure and spin, from HSE06's orbitals. To show the one k-point's error, which is probably smaller in the hybrids, PBEsol was also run on a 2×2×2 Monkhorst–Pack mesh. The contact term includes VASP's perturbative term for the core's polarisation at O and Tc, which VASP finds with a GGA's potential in every method. It leaves out the frozen core's polarisation at Sn. No zero-field splitting is given, since this method can't give one for spins on heavier atoms or on separate anions. The calculation is scalar-relativistic, with no spin–orbit coupling, and so has no g shift and no orbital term. It has no vibrations either. Nuclear spins, moments and abundances are from EasySpin's table, after Stone (IAEA INDC(NDS)-0658 and 0650).", "lab_check": "For transition-metal guests' own nuclei, the method missed its check against 28 measured couplings: HSE06's median error in a coupling's size was 39%, with 8 within 30%. DD-PBE0's was 39%, r²SCAN's 51% and PBEsol's 48%. Even the 16 d³ and d⁵ ions of V to Fe, which have little orbital moment, were all too small in size in HSE06, by 30 to 57%. The 5 d⁷ and d⁸ ions of Co, Ni and Cu, whose orbital term is left out, were all too large, by 15 to 216%. For nuclei other than transition-metal guests' own, the method passed its check against 73 measured couplings of 45 centres: HSE06's median error in a coupling's size was 7%, with 65 within 30%. DD-PBE0's was 7%, r²SCAN's 10% and PBEsol's 19%. HSE06's median error in 16 measured quadrupole couplings' sizes was 8%, and 58 of 71 centres had the point group of their source's model. Signs weren't checked, and many of the measured values were read from abstracts or from others' tables. Another 8 measured centres have no finished calculation.", "known_error": "In tests in HSE06 on a few centres, the largest coupling of the atom with the most spin changed by up to 7% in a cell twice as large (5 centres, in SiC, AlN, Si₃N₄ and HfO₂), by up to 3% with a higher cutoff and finer grids (9 centres), and by under 1% when relaxed further (10). In the first two of those tests, weaker couplings changed by up to 11% and 6%. All of those were at the Γ point. For five more centres in smaller cells of InGaZnO₄, In₂O₃ and ZnO, three of them at a mean-value point, the higher cutoff and finer grids changed none by over 4%. In narrower gaps the spin reaches further, and the errors are larger: for Se⁺ in Si, in PBEsol, 512 sites on a mesh changed the nearest Si's coupling by about 20%, and a weaker one by over a factor of two. Each PAW file was tested on a few small radicals or free ions, against all-electron X2C in PySCF in the same functional, with the coupling's operator by our own code. Each isotope below has VASP's error in a for the worst test with s-like spin, and for the worst with pure p or d spin, whose a comes from polarisation alone, where there was such a test. Those errors are percentages of the all-electron HSE06 value, and a positive one lies on the side away from zero. With p or d spin, much of r²SCAN's and PBEsol's difference from HSE06 in a is this error in the core's treatment, so b and the atoms' spins compare the functionals more fairly. The field gradients weren't tested in that way. Quadrupole couplings of B, Zn, Ga, Ge and In may be somewhat off. Searching 47 defects again, with three times the random moves, found a state that was over 0.1 eV lower at 5 of their 154 stable charges (3%), all in oxides.", "definitions": "Couplings are for H = S·A·I, with the state's whole spin S, and include the sign of the isotope's magnetic moment. The isotropic part a is the contact term. The axial part b is half of the dipolar principal value of largest size, so an axial tensor has a + 2b along its axis and a − b across it. At g = 2, 28.0 MHz splits a line by 1 mT. Vzz is the electric field gradient's principal value of largest size, and η is |Vxx − Vyy|/|Vzz|. In the methods other than HSE06, b and Vzz are from the principal values whose axes lie nearest to HSE06's. An atom's spin is the net spin, in electrons, of all the space that is nearer to it than to any other atom, so a vacancy's is shared among its neighbours. The parts by angular momentum are those within its PAW sphere, which misses much of a diffuse orbital and can take in some of a neighbour's. Places are in Å from the defect's middle. They and the axes are in the Cartesian frame of the primitive cell below. A small v is a vacancy.", "notes": ["Spin lies in the d shell of Tc. Except in high-spin d⁵ and octahedral d³, the missing orbital term can change its couplings by up to a factor of three, or even their sign."], "structure_in_HSE06": {"in_words": "One Tc lies on a 6-fold site of Sn, with 6 O at 2.02 to 2.03 Å.", "atoms_as_element_x_y_z_spin": ["Tc 0.00 0.00 0.00 2.45", "O -0.90 0.90 -1.56 0.08", "O 0.90 -0.90 -1.56 0.08", "O -0.90 0.91 1.56 0.08", "O 0.90 -0.90 1.56 0.08", "O -1.43 -1.43 0.00 0.07", "O 1.43 1.43 0.00 0.07"]}, "spin_on_all_atoms_by_element": {"HSE06": {"O": 0.5, "Sn": 0.05, "Tc": 2.45}, "DD-PBE0": {"O": 0.51, "Sn": 0.05, "Tc": 2.45}, "r²SCAN": {"O": 0.56, "Sn": 0.06, "Tc": 2.38}, "PBEsol": {"O": 0.67, "Sn": 0.07, "Tc": 2.26}, "PBEsol on the mesh": {"O": 0.68, "Sn": 0.07, "Tc": 2.25}}, "isotopes": {"⁹⁹Tc": {"I": "9/2", "γ/2π_MHz/T": 9.629, "Q_barn": -0.129, "natural_abundance_percent": 0.0, "tests_on_radicals": {"with pure d spin": {"all_electron_a_in_HSE06_MHz": -621, "VASP's_error_percent": {"HSE06": 1, "r²SCAN": 2, "PBEsol": 0}}}}, "¹¹⁹Sn": {"I": "1/2", "γ/2π_MHz/T": -15.966, "natural_abundance_percent": 8.59, "tests_on_radicals": {"with s-like spin": {"all_electron_a_in_HSE06_MHz": -4108, "VASP's_error_percent": {"HSE06": -2, "r²SCAN": -3, "PBEsol": 4}}, "with pure p spin": {"all_electron_a_in_HSE06_MHz": -1134, "VASP's_error_percent": {"HSE06": -9, "r²SCAN": -22, "PBEsol": 8}}, "VASP's_error_in_b_in_HSE06_percent": 0}}, "¹⁷O": {"I": "5/2", "γ/2π_MHz/T": -5.774, "Q_barn": -0.0256, "natural_abundance_percent": 0.038, "tests_on_radicals": {"with s-like spin": {"all_electron_a_in_HSE06_MHz": -275, "VASP's_error_percent": {"HSE06": 3, "r²SCAN": 15, "PBEsol": 6}}, "with pure p spin": {"all_electron_a_in_HSE06_MHz": -58.8, "VASP's_error_percent": {"HSE06": 5, "r²SCAN": 69, "PBEsol": 19}}, "VASP's_error_in_b_in_HSE06_percent": 2}}}, "about_the_shells": "No symmetry was imposed on the runs. The approximate point group has those of the crystal's operations that keep the nearby atoms within 0.07 Å (0.2 Å in a flexible network, if its bonds match), and the main spins and their couplings within 15%, in HSE06 or on a mesh if one was run. Spins and tensors are averaged over it, since the supercell and its k-point often have less symmetry than the defect. Where they split like nuclei by more than that, the group found is too low. A shell is the nuclei of one element that lie about as far from the defect's middle and whose principal values match within about 5% of the largest, by symmetry or by chance. Its values are their mean, and its place, neighbours and axis are those of one of them. Only the defect's own atoms, those with the most spin and the most strongly coupled are given, and none that lies nearly as close to the defect's image in the next cell. The values are for one frozen structure, whose spin can be gathered on fewer atoms than ESR finds. A real centre that hops or tunnels between like distortions shows their average, and one on another of the host's sites may differ.", "approximate_point_group": "D2h", "shells": [{"nucleus": "⁹⁹Tc", "count": 1, "role": "the defect's own and the one with the most spin in HSE06", "place_Å": "0.00 0.00 0.00", "neighbours": "6 O at 2.02 to 2.03 Å", "spin_on_each_atom": {"HSE06": 2.45, "DD-PBE0": 2.446, "r²SCAN": 2.383, "PBEsol": 2.257, "PBEsol on the mesh": 2.251}, "spin_in_its_sphere_in_HSE06": {"s": 0.011, "p": 0.007, "d": 2.326, "f": 0.002}, "isotropic_a_MHz": {"HSE06": -333, "DD-PBE0": -344, "r²SCAN": -328, "PBEsol": -216, "PBEsol on the mesh": -214}, "core's_part_of_a_in_HSE06_MHz": -80.1, "axial_b_MHz": {"HSE06": -5.78, "DD-PBE0": -5.8, "r²SCAN": -4.98, "PBEsol": -6.34, "PBEsol on the mesh": -6.32}, "principal_values_in_HSE06_MHz": [-345, -331, -323], "axis_of_b_in_HSE06": "0.00 0.00 1.00", "quadrupole_coupling_eQVzz/h_MHz": {"HSE06": -14.4, "DD-PBE0": -14.4, "r²SCAN": -14.1, "PBEsol": -13.7, "PBEsol on the mesh": -14.2}, "η_in_HSE06": 0.18}, {"nucleus": "¹¹⁹Sn", "count": 2, "place_Å": "0.00 0.00 3.19", "from_the_nearest_atom_with_the_most_spin_Å": 3.19, "neighbours": "6 O at 2.06 to 2.07 Å", "spin_on_each_atom": {"HSE06": 0.011, "DD-PBE0": 0.011, "r²SCAN": 0.012, "PBEsol": 0.015, "PBEsol on the mesh": 0.015}, "spin_in_its_sphere_in_HSE06": {"s": 0.011, "p": 0.005, "d": 0.001, "f": 0.001}, "isotropic_a_MHz": {"HSE06": -179, "DD-PBE0": -180, "r²SCAN": -221, "PBEsol": -259, "PBEsol on the mesh": -270}, "axial_b_MHz": {"HSE06": -3.99, "DD-PBE0": -4.01, "r²SCAN": -3.9, "PBEsol": -4.35, "PBEsol on the mesh": -4.25}, "principal_values_in_HSE06_MHz": [-187, -176, -175], "axis_of_b_in_HSE06": "0.00 0.00 1.00"}, {"nucleus": "¹¹⁹Sn", "count": 4, "place_Å": "2.37 -2.37 1.60", "from_the_nearest_atom_with_the_most_spin_Å": 3.71, "neighbours": "6 O at 2.06 to 2.07 Å", "spin_on_each_atom": {"HSE06": 0.003, "DD-PBE0": 0.003, "r²SCAN": 0.004, "PBEsol": 0.004, "PBEsol on the mesh": 0.004}, "spin_in_its_sphere_in_HSE06": {"s": 0.002, "p": 0.001, "d": 0.001}, "isotropic_a_MHz": {"HSE06": -34.9, "DD-PBE0": -35.2, "r²SCAN": -43.6, "PBEsol": -52.0, "PBEsol on the mesh": -52.6}, "axial_b_MHz": {"HSE06": -1.42, "DD-PBE0": -1.43, "r²SCAN": -1.43, "PBEsol": -1.5, "PBEsol on the mesh": -1.47}, "principal_values_in_HSE06_MHz": [-37.7, -33.6, -33.3], "axis_of_b_in_HSE06": "0.69 -0.69 0.24"}, {"nucleus": "¹¹⁹Sn", "count": 4, "place_Å": "2.37 2.37 -1.60", "from_the_nearest_atom_with_the_most_spin_Å": 3.71, "neighbours": "6 O at 2.06 to 2.07 Å", "spin_on_each_atom": {"HSE06": 0.003, "DD-PBE0": 0.003, "r²SCAN": 0.004, "PBEsol": 0.005, "PBEsol on the mesh": 0.005}, "spin_in_its_sphere_in_HSE06": {"s": 0.002, "p": 0.002, "d": 0.001}, "isotropic_a_MHz": {"HSE06": -28.7, "DD-PBE0": -28.9, "r²SCAN": -38.0, "PBEsol": -52.8, "PBEsol on the mesh": -52.7}, "axial_b_MHz": {"HSE06": -1.7, "DD-PBE0": -1.71, "r²SCAN": -1.7, "PBEsol": -1.78, "PBEsol on the mesh": -1.77}, "principal_values_in_HSE06_MHz": [-32.2, -27.2, -26.9], "axis_of_b_in_HSE06": "0.58 0.58 -0.56"}, {"nucleus": "¹⁷O", "count": 4, "place_Å": "0.90 -0.90 1.56", "from_the_nearest_atom_with_the_most_spin_Å": 2.02, "neighbours": "1 Tc at 2.02 Å and 2 Sn at 2.07 Å", "spin_on_each_atom": {"HSE06": 0.078, "DD-PBE0": 0.078, "r²SCAN": 0.086, "PBEsol": 0.1, "PBEsol on the mesh": 0.099}, "spin_in_its_sphere_in_HSE06": {"p": 0.033}, "isotropic_a_MHz": {"HSE06": 0.12, "DD-PBE0": 0.16, "r²SCAN": -2.84, "PBEsol": 0.57, "PBEsol on the mesh": 0.52}, "core's_part_of_a_in_HSE06_MHz": 2.09, "axial_b_MHz": {"HSE06": -2.91, "DD-PBE0": -2.91, "r²SCAN": -2.94, "PBEsol": -3.3, "PBEsol on the mesh": -3.32}, "principal_values_in_HSE06_MHz": [-5.7, 4.79, 1.27], "axis_of_b_in_HSE06": "0.71 0.71 0.00", "quadrupole_coupling_eQVzz/h_MHz": {"HSE06": 6.21, "DD-PBE0": 6.18, "r²SCAN": 5.92, "PBEsol": 5.86, "PBEsol on the mesh": 5.83}, "η_in_HSE06": 0.14}, {"nucleus": "¹⁷O", "count": 2, "place_Å": "1.43 1.43 0.00", "from_the_nearest_atom_with_the_most_spin_Å": 2.03, "neighbours": "1 Tc at 2.03 Å and 2 Sn at 2.07 Å", "spin_on_each_atom": {"HSE06": 0.07, "DD-PBE0": 0.07, "r²SCAN": 0.076, "PBEsol": 0.086, "PBEsol on the mesh": 0.085}, "spin_in_its_sphere_in_HSE06": {"p": 0.029}, "isotropic_a_MHz": {"HSE06": 1.16, "DD-PBE0": 1.17, "r²SCAN": -1.72, "PBEsol": 1.56, "PBEsol on the mesh": 1.57}, "core's_part_of_a_in_HSE06_MHz": 1.84, "axial_b_MHz": {"HSE06": -2.39, "DD-PBE0": -2.4, "r²SCAN": -2.47, "PBEsol": -2.74, "PBEsol on the mesh": -2.72}, "principal_values_in_HSE06_MHz": [4.97, -3.62, 2.13], "axis_of_b_in_HSE06": "0.71 -0.71 0.00", "quadrupole_coupling_eQVzz/h_MHz": {"HSE06": 6.44, "DD-PBE0": 6.41, "r²SCAN": 6.14, "PBEsol": 6.13, "PBEsol on the mesh": 6.09}, "η_in_HSE06": 0.09}, {"nucleus": "¹⁷O", "count": 4, "place_Å": "1.46 1.45 3.20", "from_the_nearest_atom_with_the_most_spin_Å": 3.81, "neighbours": "3 Sn at 2.06 to 2.07 Å", "spin_on_each_atom": {"HSE06": 0.005, "DD-PBE0": 0.005, "r²SCAN": 0.006, "PBEsol": 0.009, "PBEsol on the mesh": 0.009}, "spin_in_its_sphere_in_HSE06": {"s": 0.001, "p": 0.004}, "isotropic_a_MHz": {"HSE06": -1.9, "DD-PBE0": -1.9, "r²SCAN": -2.33, "PBEsol": -2.94, "PBEsol on the mesh": -3.02}, "core's_part_of_a_in_HSE06_MHz": 0.21, "axial_b_MHz": {"HSE06": -0.29, "DD-PBE0": -0.29, "r²SCAN": -0.3, "PBEsol": -0.35, "PBEsol on the mesh": -0.35}, "principal_values_in_HSE06_MHz": [-2.48, -1.74, -1.49], "axis_of_b_in_HSE06": "0.58 0.58 0.57", "quadrupole_coupling_eQVzz/h_MHz": {"HSE06": 6.63, "DD-PBE0": 6.61, "r²SCAN": 6.37, "PBEsol": 6.52, "PBEsol on the mesh": 6.49}, "η_in_HSE06": 0.1}, {"nucleus": "¹⁷O", "count": 8, "place_Å": "0.92 3.84 -1.60", "from_the_nearest_atom_with_the_most_spin_Å": 4.26, "neighbours": "3 Sn at 2.06 Å", "spin_on_each_atom": {"HSE06": 0.002, "DD-PBE0": 0.002, "r²SCAN": 0.002, "PBEsol": 0.003, "PBEsol on the mesh": 0.003}, "spin_in_its_sphere_in_HSE06": {"p": 0.001}, "isotropic_a_MHz": {"HSE06": -0.55, "DD-PBE0": -0.56, "r²SCAN": -0.72, "PBEsol": -0.93, "PBEsol on the mesh": -0.95}, "core's_part_of_a_in_HSE06_MHz": 0.07, "axial_b_MHz": {"HSE06": -0.2, "DD-PBE0": -0.21, "r²SCAN": -0.22, "PBEsol": -0.23, "PBEsol on the mesh": -0.23}, "principal_values_in_HSE06_MHz": [-0.96, -0.38, -0.32], "axis_of_b_in_HSE06": "0.10 0.95 -0.31", "quadrupole_coupling_eQVzz/h_MHz": {"HSE06": 6.67, "DD-PBE0": 6.65, "r²SCAN": 6.4, "PBEsol": 6.55, "PBEsol on the mesh": 6.5}, "η_in_HSE06": 0.1}], "agreement_between_methods": {"about": "Each is against HSE06. The overlap is 1 − Σ|s − s′|/Σ(|s| + |s′|) over all atoms, and is 1 where their spins are the same. The counts and the mean are over the shells above that have a principal value of 5 MHz or more in HSE06, and the mean is of the changes' sizes, in the principal value whose axis lies nearest to that of HSE06's largest. DD-PBE0 has nearly HSE06's share of exact exchange in this host, so their agreement is little test.", "DD-PBE0": {"overlap_of_the_atoms'_spins": 1.0, "shells_with_the_same_sign_of_a": "5 of 5", "same_strongest_shell": true, "mean_change_in_the_largest_principal_value_percent": 1}, "r²SCAN": {"overlap_of_the_atoms'_spins": 0.98, "shells_with_the_same_sign_of_a": "4 of 5", "same_strongest_shell": true, "mean_change_in_the_largest_principal_value_percent": 26}, "PBEsol": {"overlap_of_the_atoms'_spins": 0.94, "shells_with_the_same_sign_of_a": "5 of 5", "same_strongest_shell": false, "mean_change_in_the_largest_principal_value_percent": 41}}, "host_crystal": {"space_group": "P4_2/mnm", "primitive_cell_Å": ["0.0000 0.0000 3.2007", "4.7596 0.0000 0.0000", "0.0000 4.7596 0.0000"], "supercell_matrix": [[-2, 2, -1], [2, -1, -2], [-2, -2, 1]], "nearest_image_Å": 12.4}, "run_times": ["a rough start in PBEsol or PBEsol+U, an HSE06 relaxation, and the couplings in HSE06 and then in the three other methods, and in PBEsol on a mesh, in VASP (120 atoms): 15,521 s on 16 vCPUs (Intel Xeon)."]}